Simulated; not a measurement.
{"formula": "Cu2NiGeTe4", "space_group": "I-42m", "property": "magnetic ground state among collinear orders", "method": {"name": "r²SCAN+rVV10", "program": "dft", "known_error": "On metals of V to Ni other than oxides and halides in our tests, it told rightly whether a magnet has a net moment or is an antiferromagnet in 82 of 96, made strong magnets' net moments 14% too large on average, and gave moments to 13 of 22 that have no magnetic order. Its competing phases and elements may have used any of our builds. Put on one zero, their energies agreed within 0.13 meV per atom in nine of ten, but about one magnetic run in fifty ended in another state."}, "notes": ["The moments are spins alone, and a site's is that within a sphere whose radius is about 0.4 of its atom's shortest bond.", "The values with spin–orbit coupling rest on a further run, with no atom moved and the spins started along c. All the others leave it out.", "Plain r²SCAN's moments in the antiferromagnetic metals that we tested were about right where the measured ones are large, but 1 to 2 μB too high where those are about 2 μB or less. Plain r²SCAN also gives moments, small or large, to many metals that have no magnetic order."], "caution": "Some of these results are doubtful; see the notes after them.", "values": {"magnetic_order": "antiferromagnetic", "kind_of_order_is_decided_in_this_method": false, "net_moment_μB_per_formula_unit": 0.0, "site_moments_μB": {"Ni": [0.61, -0.61]}, "with_spin_orbit": {"sizes_of_spin_moments_μB": {"Ni": 0.62}}, "without_it_on_the_same_k_points": {"sizes_of_spin_moments_μB": {"Ni": 0.64}}, "list_of_orders": [{"order": "the ground state's order (spins opposed in none of the Ni–Ni pairs at 5.86 Å and all at 7.20 Å)", "energy_meV_per_magnetic_atom": -7.7}, {"order": "spins opposed in all of the Ni–Ni pairs at 5.86 Å and half at 7.20 Å (0.3 μB on Ni)", "energy_meV_per_magnetic_atom": -3.8}, {"order": "parallel spins (0.4 μB on Ni)", "energy_meV_per_magnetic_atom": 0}, {"order": "no moments", "energy_meV_per_magnetic_atom": 1.2}]}, "structure": {"cell": {"a": 5.91, "c": 11.618}, "sites": [["Cu", "4d", 0, 0.5, 0.25], ["Ni", "2a", 0, 0, 0], ["Ge", "2b", 0, 0, 0.5], ["Te", "8i", 0.237, 0.237, 0.1276]], "relaxed_in": "r²SCAN+rVV10", "starting_structure": "a calculated one from the Open Quantum Materials Database"}, "ground_state": {"method": "r²SCAN+rVV10", "program": "dft", "energy_above_hull_meV_per_atom": 75}, "notes_on_the_results": {"notes": ["By their coarse meshes of k-points, the list's energies can be several meV off.", "The magnetic order is undecided, since the lowest states are too close to rank with confidence. The values are for one of them. Spins are parallel out to 5.91 Å, and opposed in all of the Ni–Ni pairs at 7.16 Å and in none at 8.36 Å. The spins form alternating (001) layers, 5.8 Å apart. DFT often gives a metal weak moments that the real one lacks, so this one's may not be real.", "This is the lowest state found from eight collinear starts. The list's distances and energies, per Ni, are from rougher runs with fewer k-points, on the structure relaxed from parallel spins. With the two compared states relaxed and with the full k-points, this state lies 1.0 meV per Ni below the state without moments. The list leaves out further states, from +11.4 up."]}}